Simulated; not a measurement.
{"material": "amorphous Al₀.₈Ta₀.₂O₁.₇ on Ge", "family": "amorphous insulators on silicon, germanium and other cubic channels", "design": {"channel": "Ge", "host": "Al", "guest": "Ta", "share": 0.2, "nitrogen": 0}, "what": "one cell of amorphous Al₀.₈Ta₀.₂O₁.₇", "formula": "Al35Ta9O75", "method": "Quenched from the melt with the learned potential PET-MAD, which also gave the vibrations, and relaxed with its cell in r²SCAN (our DFT code). The gap with vibrations is from one snapshot, so its difference from the gap at rest is noisy. A gap is at Γ. It passes over one filled level for every 20 anions, and up to as many empty ones that are spread over fewer than ten atoms. The number of empty levels that are passed over is 4 in r²SCAN, 1 in HSE06, and in dielectric-dependent PBE0 1 at rest and 4 in the snapshot. So those four gaps may not all end on the same level. With 1 empty level passed over in each, and the same filled ones, the gaps would be 4.21, 5.41, 7.12 and 6.83 eV. Our DFT code is version 0.2.0, and VASP is version 6.6.1, in our patched build r10. PET-MAD gives forces in two ways, as the gradient of its energy and by a quicker direct prediction, which needn't agree with it. This cell was quenched with the gradient, and the glasses in the method's own check against measurements with the direct forces. The optical permittivity is from r²SCAN in VASP.", "check_against_measurements": {"summary": "This method failed its check, against internal photoemission from one group on 12 channels and photoemission from seven groups on silicon. Between channels, a change in the insulator's conduction edge over the channel's valence edge was 0.68 eV off (root mean square), where 0.5 was allowed and predicting no change gives 0.70. A change of insulator was 0.69 eV off for electrons, against 0.64, and 0.87 for holes, against 0.92. Without silica, both were about twice as far off as predicting no change. Against internal photoemission, the conduction edges of insulators other than silica lay 0.5 eV too low on silicon, on average, and 0.5 eV too high on germanium. Barriers for holes were 0.7 eV too high on average, and Al₂O₃'s and HfO₂'s on silicon 0.9 to 2.3 eV too high. Nine of the alloy channels weren't compared, SiGe among them. The channel's gap, which the barrier for electrons subtracts, is unchecked, as are the density, the permittivity and the bonds.", "properties": {}}, "caveats": ["By our own rule, a cell is partly crystallised if its cations' strongest Bragg peak is over half a perfect crystal's. Glassy ones have 0.15 to 0.4 of it, and some lie between.", "The hybrid's gaps of these glasses can miss those of real films by about 2 eV either way. Silica's is 9.9 eV against a measured 8.9 (Afanas'ev and Stesmans, 2000)."], "quench_ps": 13.8, "partly_crystallised": false, "density_g_cm3": 4.125, "optical_permittivity_zz": 2.913, "gap_ev": {"r2scan": 4.343, "hse06": 5.413, "dielectric_dependent_pbe0": 7.118, "dielectric_dependent_pbe0_with_vibrations": 7.027}, "cations": {"Al": {"anions_around": 4.429, "median_bond_angstrom": 1.801}, "Ta": {"anions_around": 6.0, "median_bond_angstrom": 1.985}}, "largest_force_left_ev_angstrom": 0.019, "structure_from_learned_potential": {"lattice_angstrom": [[11.518, 0.0, 0.0], [0.0, 11.518, 0.0], [0.0, 0.0, 11.518]], "sites_fractional": [["O", 0.3448, 0.6772, 0.7874], ["Al", 0.0162, 0.9834, 0.257], ["Ta", 0.772, 0.8831, 0.3961], ["Al", 0.7983, 0.5641, 0.7654], ["Ta", 0.0302, 0.0104, 0.6797], ["O", 0.1576, 0.5989, 0.836], ["O", 0.1007, 0.9272, 0.9946], ["O", 0.5674, 0.0608, 0.8746], ["O", 0.1179, 0.4173, 0.1746], ["Al", 0.4248, 0.0817, 0.4409], ["O", 0.9098, 0.8992, 0.6568], ["Al", 0.829, 0.1618, 0.5073], ["O", 0.7954, 0.0479, 0.9919], ["O", 0.2798, 0.523, 0.0287], ["Al", 0.1987, 0.1967, 0.7985], ["Al", 0.3246, 0.7175, 0.3324], ["O", 0.9867, 0.0563, 0.8295], ["Al", 0.4014, 0.647, 0.6391], ["O", 0.3752, 0.4381, 0.8139], ["Al", 0.5319, 0.8746, 0.5363], ["O", 0.2481, 0.3287, 0.5607], ["O", 0.1498, 0.1403, 0.6678], ["O", 0.7478, 0.6674, 0.8702], ["O", 0.326, 0.878, 0.9806], ["O", 0.7645, 0.0238, 0.5035], ["O", 0.373, 0.6157, 0.44], ["Al", 0.4001, 0.8228, 0.1004], ["O", 0.2868, 0.1407, 0.4316], ["Ta", 0.022, 0.4276, 0.3344], ["O", 0.1702, 0.484, 0.3894], ["O", 0.6799, 0.3702, 0.3124], ["O", 0.0904, 0.0661, 0.3539], ["Al", 0.2282, 0.9613, 0.9008], ["O", 0.8677, 0.9899, 0.3031], ["O", 0.9695, 0.0475, 0.1254], ["O", 0.4204, 0.8163, 0.252], ["O", 0.75, 0.1057, 0.7288], ["O", 0.3691, 0.0126, 0.8163], ["Al", 0.8942, 0.7544, 0.5889], ["Ta", 0.4749, 0.1282, 0.7326], ["O", 0.526, 0.5433, 0.6682], ["O", 0.1512, 0.3457, 0.7894], ["Ta", 0.1391, 0.1545, 0.4825], ["Al", 0.9731, 0.7311, 0.3098], ["Al", 0.6327, 0.6138, 0.5778], ["O", 0.1394, 0.9666, 0.5517], ["Al", 0.4705, 0.9464, 0.9269], ["Al", 0.0354, 0.0723, 0.9808], ["Ta", 0.1721, 0.7336, 0.728], ["O", 0.2785, 0.7607, 0.6051], ["O", 0.815, 0.7482, 0.2819], ["O", 0.2969, 0.523, 0.6268], ["O", 0.5526, 0.5241, 0.9114], ["Al", 0.1499, 0.5702, 0.1517], ["O", 0.9783, 0.7486, 0.8824], ["O", 0.342, 0.2295, 0.7567], ["Al", 0.755, 0.7875, 0.1503], ["Al", 0.7396, 0.9523, 0.6506], ["O", 0.8585, 0.8244, 0.0441], ["O", 0.9072, 0.3037, 0.7582], ["O", 0.1554, 0.8913, 0.7748], ["O", 0.0705, 0.2884, 0.4091], ["Al", 0.8223, 0.1985, 0.0109], ["Al", 0.5548, 0.456, 0.3387], ["O", 0.744, 0.8204, 0.5512], ["Al", 0.2836, 0.3789, 0.7038], ["Al", 0.7895, 0.2871, 0.2532], ["O", 0.4721, 0.1428, 0.5747], ["O", 0.9109, 0.3673, 0.1997], ["O", 0.1812, 0.1136, 0.924], ["O", 0.0128, 0.4509, 0.9652], ["O", 0.605, 0.8738, 0.3907], ["O", 0.211, 0.8012, 0.3793], ["Ta", 0.5877, 0.6745, 0.954], ["O", 0.5614, 0.2786, 0.7552], ["Al", 0.7154, 0.0331, 0.8649], ["Al", 0.024, 0.6025, 0.9145], ["O", 0.7051, 0.444, 0.7589], ["O", 0.7575, 0.8983, 0.8091], ["O", 0.6672, 0.6852, 0.0928], ["O", 0.0289, 0.5959, 0.2699], ["O", 0.0723, 0.6608, 0.0534], ["Al", 0.2501, 0.8756, 0.501], ["O", 0.4413, 0.6842, 0.0475], ["Al", 0.8108, 0.0287, 0.1538], ["Al", 0.5333, 0.4392, 0.783], ["O", 0.84, 0.2413, 0.3836], ["Al", 0.8346, 0.7964, 0.89], ["O", 0.8948, 0.4647, 0.4273], ["Al", 0.0087, 0.3959, 0.8185], ["O", 0.9745, 0.2286, 0.0043], ["O", 0.5022, 0.0666, 0.3155], ["O", 0.5824, 0.9633, 0.6507], ["O", 0.7355, 0.2632, 0.9125], ["Al", 0.0122, 0.3574, 0.0829], ["O", 0.0302, 0.8358, 0.2102], ["O", 0.9318, 0.7939, 0.4443], ["Al", 0.5365, 0.939, 0.246], ["O", 0.7856, 0.6328, 0.6303], ["O", 0.7526, 0.2888, 0.572], ["O", 0.4373, 0.3857, 0.408], ["O", 0.2768, 0.6306, 0.2154], ["Ta", 0.3073, 0.4591, 0.4689], ["O", 0.4965, 0.5122, 0.2147], ["O", 0.545, 0.8149, 0.8879], ["Al", 0.305, 0.5583, 0.8816], ["O", 0.767, 0.1803, 0.1531], ["O", 0.5254, 0.7288, 0.5768], ["Al", 0.7581, 0.3942, 0.4512], ["O", 0.5006, 0.939, 0.0871], ["O", 0.6965, 0.9238, 0.1975], ["O", 0.3943, 0.9341, 0.494], ["Al", 0.3891, 0.5638, 0.1295], ["O", 0.9432, 0.5342, 0.7906], ["Ta", 0.748, 0.2791, 0.7483], ["Al", 0.0213, 0.8087, 0.0499], ["O", 0.0397, 0.7088, 0.6423], ["O", 0.964, 0.1211, 0.5684], ["O", 0.6482, 0.514, 0.4617]]}, "structure_after_r2scan": {"lattice_angstrom": [[11.274, 0.232, 0.293], [0.232, 11.44, 0.085], [0.293, 0.085, 11.789]], "sites_fractional": [["O", 0.3383, 0.6829, 0.8012], ["Al", 0.0115, 0.9817, 0.2521], ["Ta", 0.7704, 0.8815, 0.4059], ["Al", 0.8012, 0.5635, 0.7684], ["Ta", 0.0262, 0.0128, 0.6848], ["O", 0.1579, 0.5863, 0.8355], ["O", 0.0947, 0.9228, 0.9871], ["O", 0.5677, 0.0636, 0.8693], ["O", 0.1205, 0.412, 0.1696], ["Al", 0.4263, 0.0872, 0.4442], ["O", 0.9101, 0.8982, 0.6534], ["Al", 0.8215, 0.1604, 0.5049], ["O", 0.7959, 0.0463, 0.0026], ["O", 0.2821, 0.5231, 0.032], ["Al", 0.201, 0.1931, 0.7885], ["Al", 0.3356, 0.7117, 0.3227], ["O", 0.9707, 0.054, 0.832], ["Al", 0.4071, 0.6533, 0.6626], ["O", 0.3781, 0.4387, 0.8159], ["Al", 0.5308, 0.8777, 0.5445], ["O", 0.2505, 0.3422, 0.5708], ["O", 0.1426, 0.1362, 0.6687], ["O", 0.7558, 0.6707, 0.8715], ["O", 0.3245, 0.8857, 0.9782], ["O", 0.7612, 0.0213, 0.5064], ["O", 0.4057, 0.5976, 0.4038], ["Al", 0.3967, 0.8306, 0.0959], ["O", 0.2829, 0.147, 0.44], ["Ta", 0.0274, 0.4251, 0.3303], ["O", 0.172, 0.4788, 0.39], ["O", 0.6758, 0.3912, 0.3167], ["O", 0.0956, 0.0516, 0.3431], ["Al", 0.2264, 0.9595, 0.8909], ["O", 0.8586, 0.9894, 0.3021], ["O", 0.9672, 0.0492, 0.1264], ["O", 0.4235, 0.8215, 0.2429], ["O", 0.7475, 0.1054, 0.7164], ["O", 0.3711, 0.012, 0.8078], ["Al", 0.8978, 0.751, 0.5897], ["Ta", 0.4861, 0.1255, 0.7243], ["O", 0.5419, 0.5594, 0.6939], ["O", 0.1551, 0.3441, 0.7923], ["Ta", 0.1257, 0.1365, 0.4706], ["Al", 0.9687, 0.7262, 0.3062], ["Al", 0.6382, 0.6213, 0.5856], ["O", 0.1356, 0.964, 0.5485], ["Al", 0.4707, 0.9508, 0.9201], ["Al", 0.0257, 0.0702, 0.9769], ["Ta", 0.1586, 0.7301, 0.737], ["O", 0.2781, 0.7592, 0.6182], ["O", 0.8127, 0.7524, 0.2794], ["O", 0.3224, 0.5292, 0.623], ["O", 0.551, 0.5223, 0.9232], ["Al", 0.1536, 0.5673, 0.1448], ["O", 0.989, 0.7449, 0.8619], ["O", 0.3466, 0.2286, 0.7473], ["Al", 0.7534, 0.7894, 0.1496], ["Al", 0.7401, 0.9513, 0.659], ["O", 0.865, 0.8146, 0.0405], ["O", 0.9134, 0.3003, 0.76], ["O", 0.1505, 0.8961, 0.77], ["O", 0.0672, 0.2791, 0.4022], ["Al", 0.8133, 0.2003, 0.014], ["Al", 0.5388, 0.481, 0.3457], ["O", 0.7422, 0.8182, 0.5621], ["Al", 0.2915, 0.3842, 0.7068], ["Al", 0.7801, 0.2942, 0.2556], ["O", 0.4858, 0.1453, 0.5678], ["O", 0.9105, 0.3645, 0.2046], ["O", 0.172, 0.1104, 0.9124], ["O", 0.0073, 0.4486, 0.9698], ["O", 0.6067, 0.8714, 0.4021], ["O", 0.2253, 0.791, 0.3926], ["Ta", 0.5905, 0.6747, 0.9562], ["O", 0.5664, 0.2823, 0.7502], ["Al", 0.7245, 0.0545, 0.8702], ["Al", 0.0206, 0.5977, 0.9156], ["O", 0.7124, 0.4403, 0.7755], ["O", 0.761, 0.9097, 0.8184], ["O", 0.6658, 0.6924, 0.0907], ["O", 0.0305, 0.593, 0.2629], ["O", 0.0707, 0.6584, 0.0473], ["Al", 0.2554, 0.8678, 0.5088], ["O", 0.4383, 0.6894, 0.0479], ["Al", 0.8019, 0.0349, 0.1591], ["Al", 0.5398, 0.441, 0.7942], ["O", 0.8242, 0.2346, 0.38], ["Al", 0.8419, 0.8004, 0.8886], ["O", 0.8934, 0.4627, 0.4224], ["Al", 0.0084, 0.3897, 0.8266], ["O", 0.9667, 0.2316, 0.0029], ["O", 0.4961, 0.0663, 0.3133], ["O", 0.5779, 0.9622, 0.6582], ["O", 0.7322, 0.2258, 0.898], ["Al", 0.011, 0.3542, 0.0858], ["O", 0.0336, 0.8326, 0.2104], ["O", 0.9284, 0.783, 0.4422], ["Al", 0.5277, 0.9483, 0.2289], ["O", 0.7925, 0.628, 0.6338], ["O", 0.7554, 0.2964, 0.5715], ["O", 0.4419, 0.3749, 0.4117], ["O", 0.2736, 0.6361, 0.2096], ["Ta", 0.3109, 0.458, 0.4715], ["O", 0.4999, 0.5072, 0.2061], ["O", 0.5461, 0.8132, 0.8859], ["Al", 0.3046, 0.5572, 0.8874], ["O", 0.755, 0.1909, 0.1548], ["O", 0.5192, 0.731, 0.5802], ["Al", 0.7508, 0.4021, 0.4488], ["O", 0.4942, 0.9489, 0.078], ["O", 0.6883, 0.9281, 0.1897], ["O", 0.3932, 0.9409, 0.5035], ["Al", 0.3927, 0.5634, 0.1256], ["O", 0.946, 0.5293, 0.7952], ["Ta", 0.7543, 0.2783, 0.7386], ["Al", 0.0248, 0.8085, 0.0577], ["O", 0.0433, 0.7019, 0.6374], ["O", 0.9587, 0.1213, 0.5651], ["O", 0.643, 0.5236, 0.4725]]}, "run_times": ["r²SCAN and HSE06 on the channel's crystal in our DFT code (8 atoms): 44 s on 16 vCPUs (Intel Xeon).", "melt and quench of the insulator on the channel with PET-MAD, 10 runs (239 atoms): 634 to 2,091 s each on 16 vCPUs (AMD EPYC, Intel Xeon).", "r²SCAN relaxation of the stack in our DFT code, 10 runs (239 atoms): 152 to 1,148 s each on 16 vCPUs (AMD EPYC, Intel Xeon).", "melt, quench and vibrations of the glass with PET-MAD, on its energy's gradient, 6 runs (119 atoms): 4,141 to 4,448 s each on 4 vCPUs (AMD EPYC).", "r²SCAN relaxation of the glass in our DFT code, 6 runs (119 atoms): 109 to 292 s each on 16 vCPUs (AMD EPYC).", "levels of the glass in our DFT code, once with HSE06 and twice with dielectric-dependent PBE0, 6 runs (119 atoms): 168 to 453 s each on 16 vCPUs (AMD EPYC, Intel Xeon)."]}